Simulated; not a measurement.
{"formula": "CsSrCl3", "space_group": "Pm-3m", "property": "relaxed structure and formation energy", "method": {"name": "r²SCAN+rVV10", "program": "dft", "known_error": "On compounds with a large volume per atom in our tests, it missed measured formation enthalpies by 0.06 eV per atom and volumes by 1.7% on average. Its competing phases and elements may have used any of our builds. Put on one zero, their energies agreed within 0.13 meV per atom in nine of ten, but about one magnetic run in fifty ended in another state."}, "notes": ["The hull is built from a list of measured and predicted phases of these elements, in the same method. Most of those were relaxed by a learned potential and then loosely by DFT, which in a few left the potential's cell as it was.", "The formation energy is relative to bcc Cs, fcc Sr (ferromagnetic in r²SCAN+rVV10, unlike the real metal; the moments lower that metal by about 8 meV per Sr atom) and Cl₂ molecules.", "The gap of a halide in r²SCAN+rVV10 is typically 25 to 35% too narrow, by our tests."], "caution": "Some of these results are doubtful; see the notes after them.", "values": {"formation_energy_eV_per_atom": -2.677, "energy_above_hull_meV_per_atom": 36, "cohesive_energy_eV_per_atom": 4.01, "band_gap_eV": 5.71, "gap_is_direct": false, "least_direct_gap_eV": 5.89, "density_g_per_cm3": 3.05, "volume_Å3_per_atom": 35.57, "magnetic_order": "none", "dimensions_of_bonding": 3, "is_polar": false, "nearest_neighbours_Å": {"Sr–Cl": 2.81, "Cs–Cl": 3.98}, "neighbours": {"Cs": "12 Cl at 3.98 Å [CsCl₁₂ cuboctahedron]", "Sr": "6 Cl at 2.81 Å [SrCl₆ octahedron]", "Cl": "2 Sr at 2.81 Å (180° apart) and 4 Cs at 3.98 Å"}, "lowest_mixture_of_other_formulas": [{"formula": "CsSr2Cl5", "space_group": "P2_1/c", "share_of_atoms": 0.8, "formation_energy_eV_per_atom": -2.806, "structure_is_by_analogy": true}, {"formula": "CsCl", "space_group": "Pm-3m", "share_of_atoms": 0.2, "formation_energy_eV_per_atom": -2.341, "structure_is_from": "the Materials Project"}], "energy_above_that_mixture_meV_per_atom": 36}, "structure": {"cell": {"a": 5.624}, "sites": [["Cs", "1a", 0, 0, 0], ["Sr", "1b", 0.5, 0.5, 0.5], ["Cl", "3c", 0, 0.5, 0.5]], "relaxed_in": "r²SCAN+rVV10", "before_relaxation": {"source": "a calculated one from the Materials Cloud three-dimensional crystals database, as copied in the data set Massive Atomic Diversity", "space_group": "Pm-3m", "cell": {"a": 5.611}, "sites": [["Cs", "1a", 0, 0, 0], ["Sr", "1b", 0.5, 0.5, 0.5], ["Cl", "3c", 0, 0.5, 0.5]]}}, "notes_on_the_results": {"notes": ["A learned potential took the relaxation's first steps, and DFT finished it. Its relaxation looked for no distortion of lower symmetry, except any that an order of spins or orbitals brings. A separate calculation of its harmonic phonons, in the same method, gave an imaginary mode. That may mean that the crystal would distort at 0 K. These values are for the structure as given.", "Through its 6 Cl, Sr shares corners with 6 Sr (Sr–Cl–Sr 180°). That count leaves out Cs.", "Another structure of this formula, one from the Materials Project in space group Pnma, lies 17 meV per atom below the crystal. That structure has a formation energy of −2.694 eV per atom and 35.0 Å³ per atom, and is listed with 20 atoms in its primitive cell. On its own mesh of k-points, that structure's gap is 6.0 eV in r²SCAN+rVV10.", "No moments survive from a start with parallel spins.", "The band gap is indirect, from R to Γ. The least direct gap lies at Γ."]}, "run_times": {"relaxation_and_ground_state": ["r²SCAN+rVV10 single point (5 atoms, 54 k-points, spin-polarised): 3 s on 4 vCPUs (AMD EPYC 9R45).", "r²SCAN+rVV10 relaxation, 2 runs (5 atoms): 6 s (256 k-points, 2 steps) and 10 s (54 k-points, 5 steps) on 4 vCPUs.", "r²SCAN+rVV10 single point with band energies, 2 runs (5 atoms, 54 k-points): 4 s (bands at 36 k-points) and 4 s (bands at 10 k-points) on 4 vCPUs (AMD EPYC).", "Together these used 1.8 vCPU-minutes."]}}